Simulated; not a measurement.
{"formula": "InGa5I6", "space_group": "C2/m", "property": "relaxed structure and formation energy", "method": {"name": "r²SCAN+rVV10", "program": "our DFT code"}, "notes": ["A learned potential took the relaxation's first steps, and DFT finished it. No distortion of lower symmetry was looked for, except any that an order of spins or orbitals brings, so the crystal may be unstable against one.", "The values with spin–orbit coupling rest on a further run, with no atom moved. All the others leave it out. In our tests on six compounds, our DFT code and VASP differed by 0.01 eV per atom on average in the coupling's effect on the formation energy.", "The hull is built from a list of measured and predicted phases of these elements, in the same method. Most of those were relaxed by a learned potential and then loosely by DFT, which in a few left the potential's cell as it was.", "A label such as Ga1 counts that element's sites, in the structure's order.", "The formation energy is relative to fcc In, α-Ga and solid I₂.", "Our list of phases has no other structure of this formula, so none was compared.", "The gap of a halide in r²SCAN+rVV10 is typically 25 to 35% too narrow, by our tests."], "structure": {"cell": {"a": 8.06, "b": 13.885, "c": 8.03, "beta": 109.35}, "sites": [["In", "2a", 0, 0, 0], ["Ga", "2d", 0, 0.5, 0.5], ["Ga", "4g", 0, 0.3335, 0], ["Ga", "4h", 0, 0.1652, 0.5], ["I", "4i", 0.2625, 0, 0.7503], ["I", "8j", 0.2413, 0.3281, 0.7418]], "relaxed_in": "r²SCAN+rVV10", "before_relaxation": {"source": "a calculated one from the Alexandria database", "space_group": "C2/m", "cell": {"a": 8.209, "b": 14.186, "c": 8.194, "beta": 109.45}, "sites": [["In", "2a", 0, 0, 0], ["Ga", "2d", 0, 0.5, 0.5], ["Ga", "4g", 0, 0.3336, 0], ["Ga", "4h", 0, 0.1659, 0.5], ["I", "4i", 0.2607, 0, 0.7484], ["I", "8j", 0.2422, 0.3282, 0.7428]]}}, "values": {"formation_energy_eV_per_atom": -0.3, "energy_above_hull_meV_per_atom": 113, "cohesive_energy_eV_per_atom": 2.51, "band_gap_eV": 1.35, "gap_is_direct": false, "least_direct_gap_eV": 1.38, "density_g_per_cm3": 4.8, "volume_Å3_per_atom": 35.33, "magnetic_order": "none", "formation_energy_with_spin_orbit_eV_per_atom": -0.287, "band_gap_with_spin_orbit_eV": 1.31, "least_direct_gap_with_spin_orbit_eV": 1.33, "dimensions_of_bonding": 3, "is_polar": false, "nearest_neighbours_Å": {"Ga–I": 3.19, "In–I": 3.36}, "neighbours": {"In": "6 I (2 at 3.36 and 4 at 3.39 Å) [InI₆ octahedron]", "Ga1": "6 I (2 at 3.20 and 4 at 3.28 Å) [GaI₆ octahedron, angles 87 to 93°]", "Ga2": "6 I (2 at 3.24, 2 at 3.28 and 2 at 3.29 Å) [GaI₆ octahedron]", "Ga3": "6 I (2 at 3.19, 2 at 3.29 and 2 at 3.31 Å) [GaI₆ octahedron]", "I1": "5 Ga (1 at 3.20, 2 at 3.24 and 2 at 3.31 Å) and 1 In at 3.36 Å", "I2": "5 Ga (1 at 3.19, 2 at 3.28 and 2 at 3.29 Å) and 1 In at 3.39 Å"}, "lowest_mixture_of_other_formulas": [{"formula": "InGaI3", "space_group": "P2_1/c", "share_of_atoms": 0.417, "formation_energy_eV_per_atom": -0.542, "structure_is_from": "OQMD"}, {"formula": "GaI2", "space_group": "C2/m", "share_of_atoms": 0.375, "formation_energy_eV_per_atom": -0.499, "structure_is_by_analogy": true}, {"formula": "Ga", "share_of_atoms": 0.208}], "energy_above_that_mixture_meV_per_atom": 113}, "notes_on_the_results": {"notes": ["Through its 6 I, In shares edges with 12 Ga, and corners with 6 Ga. Through their 6 I, Ga1 and Ga3 each share edges with 2 In and 10 Ga, and corners with 2 In and 4 Ga (Ga–I–Ga 176 to 177°). Through its 6 I, Ga2 shares edges with 3 In and 9 Ga, and corners with 6 Ga (Ga–I–Ga 176 to 177°).", "The GaI₂ in the mixture lies 15 meV per atom below a measured form, which is in space group R3c (COD 1537330).", "No moments survive from a start with parallel spins.", "The band gap is indirect, from the zone-boundary point k = (0, 1, 0) to Γ. The least direct gap lies at the zone-boundary point k = (0, 1, 0). Here k is in the reciprocal axes of the conventional cell."], "on_the_method": {"known_error": "On compounds with a large volume per atom in our tests, it missed measured formation enthalpies by 0.06 eV per atom and volumes by 1.7% on average. Its competing phases and elements may have used any of our builds. Put on one zero, their energies agreed within 0.13 meV per atom in nine of ten, but about one magnetic run in fifty ended in another state."}}, "run_times": {"relaxation_and_ground_state": ["The learned potential PET-MAD, first guess at the structure, which DFT may not use (12 atoms): 9 s on 4 vCPUs (AMD EPYC).", "Our DFT code, r²SCAN+rVV10 single point, 2 runs (12 atoms): 12 s (16 k-points) and 22 s (3×3×3 k-mesh, spin-polarised) on 4 vCPUs (Intel Xeon).", "Our DFT code, r²SCAN+rVV10 relaxation, 2 runs (12 atoms): 9 s (96 k-points, 2 steps) and 13 s (3×3×3 k-mesh, 6 steps) on 16 vCPUs (Intel Xeon).", "Our DFT code, r²SCAN+rVV10 single point with band energies, 2 runs (12 atoms, 3×3×3 k-mesh): 6 s (bands at 53 k-points) and 21 s (bands at 75 k-points) on 16 vCPUs.", "Our DFT code, r²SCAN+rVV10+SOC single point with band energies (12 atoms, 16 k-points, bands at 8 k-points): 26 s on 16 vCPUs (Intel Xeon).", "Together these used 23 vCPU-minutes."]}}